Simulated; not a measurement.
{"title": "A matched pair for the selective deposition of SiO₂: SiH(NMe₂)₃, with BuSH as the inhibitor, on W(110) and on SiO₂", "precursor": "SiH(NMe₂)₃ [tris(dimethylamino)silane]", "inhibitor": "BuSH [butanethiol]", "co-reactant": "H₂O [water]", "series": ["Selective deposition: SiH(NMe₂)₃ [tris(dimethylamino)silane], after BuSH [butanethiol], on two surfaces. The first is each member in turn, and the second is amorphous SiO₂ with 4.1 OH per nm²", "Selective deposition: each precursor, after BuSH [butanethiol], on two surfaces. The first is bare W(110), and the second is amorphous SiO₂ with 4.1 OH per nm²"], "method": "Plane-wave PAW DFT, on periodic slabs. Learned potentials quenched any glass and proposed the poses and paths, and r²SCAN+rVV10 refined the lowest, so it gives the structures, bond lengths and charges. The other functionals' energies are single points on those structures, with hybrids only where the slab has a gap. A lower pose or path may exist, and only a few sorts of first reaction were searched. On a layer those were up to three sorts at what is left of the surface, and one attack on the inhibitor.", "known_errors": "Such calculations failed our test of whether they predict a measured selectivity. A kinetic rule, which we fixed beforehand, turned their energies into a call of growth on one surface, on the other, or with no selectivity. It was right for 22 of 50 published cases (44%), where always saying “no selectivity” is right for 25. Of the 25 selective cases it got 6 and had 3 backwards, and it called 9 of the other 25 selective. Where all the functionals agreed it was right for 19 of 38. On 24 further cases it got 11, as does that same guess. This tests the slabs, the energies and that rule together, and says nothing of any one energy's accuracy. The simpler comparisons of rates that are given here weren't tested themselves, and neither they nor the methods' agreement should be read as a forecast of whether or where a film grows. Each surface is one small, ideal patch, which is taken to stay as it is. A rate is that of the most reactive site that was found, however scarce, so a face with few such sites can seem as reactive as one with many. Steps, grain boundaries, dirt, later reactions, the precursor's decomposition in the gas and the growth of nuclei are left out, so a ratio of first steps' rates isn't a film's selectivity. This method's transition states missed our check against measurements: r²SCAN+rVV10 put 18 of 19, mostly of small molecules on silicon and metals, lower against the gas than experiments do, and was off by 0.38 eV on average (76% of their mean size, or 3.7 decades in a rate at 250 °C), and rev-vdW-DF2 by 0.30 eV (59%). A second check judged r²SCAN+rVV10's mean errors by pass marks that we fixed beforehand. Its measurements are mostly of small molecules, and its desorptions mostly of weakly bound ones, near 200 K. The 55 free-energy barriers to desorption from metals were 22% off, mostly too high, which passes, but is no better than guessing one value for all (rev-vdW-DF2 was 30% off, mostly too low, and misses). Without Au and Ag r²SCAN+rVV10's error is 32%, which would miss. The 31 on bare oxides and graphite were 18% off, which passes (rev-vdW-DF2 was 29% off, and misses). The 20 prefactors of desorption were 1.5 decades off, mostly too high, which only just passes, but is no better than guessing one value for all. The 16 free-energy barriers to a first reaction on metals were 26% off, mostly too low, which misses (rev-vdW-DF2 was 26% off, mostly too low, and misses). The 14 free-energy barriers to a layer's decomposition on metals were 51% off, mostly too high, which misses, and is no better than guessing one value for all (rev-vdW-DF2 was 50% off, and misses). The worst was four times too high, in a perfect layer that left its fragments no free site, and 3 more layers gave no value. The 10 chances that a precursor reacts at a collision were 4.2 decades off, too high in 8, which misses, and is no better than guessing one value for all (rev-vdW-DF2 was 4.0 decades off, too high in 8, and misses). About half of those references are our estimates from the dose that saturates a face, whereas the calculation is for its best site. The 12 chances that H₂ or CH₄ reacts at a collision with a metal were 1.6 decades off, too high in 12, which passes (rev-vdW-DF2 was 1.0 decades off, too high in 10, and passes). The 43 full layers' densities were 27% off, which misses. On metals the outcome was right for 42 of 43 molecules that react on heating, and 18 of 27 that leave whole, which misses. Another 5 of its slowest cases hadn't ended. No rate was checked for a precursor of Mo, Ru or Hf, on a native oxide, or for any precursor on a layer. The SiO₂ slab isn't in its lowest form. The values here count from the slab as it was prepared, unless they say otherwise.", "definitions": "Energies are electronic ones, in eV, with no zero-point term. A binding energy, a top and a reaction energy count from the surface and the molecule apart, and are negative where they lie lower. A reaction's top is its highest saddle, or what stands in for one, and its products may lie higher still. Its barrier is that top above the whole molecule's bound state, as it's given. No barrier was searched between that state and the gas or a path's start, so the desorption barrier is taken as the binding's size. A reaction's values are those of the site where its path was followed, and its product may lie lower at another. A table of the fastest reaction's rates takes each method's own fastest at each temperature. But on a layer each reaction's way in from the gas was followed too, and gives the top where it's the harder step. A layer's loss counts from the intact layer, with any co-reactant apart. It's that of one of the better-held molecules, so a weaker one may go sooner, and the last ones later. A method that has no value for it is given r²SCAN+rVV10's in the fates. Those and the uptakes are a freshly dosed layer's, before any co-reactant. A star marks what is bound to the surface, and ·H a molecule or ligand that has taken up a hydrogen.", "rates": {"about": "Rates are by transition-state theory, from each named method's energies on r²SCAN+rVV10's structures, with a value for each temperature. The spread is the range of the methods' logarithms. rev-vdW-DF2 and optB88-vdW are close kin, so their agreement shows little. Gases are ideal, with their translation, rigid rotation, symmetry number and spin. Calculated vibrations are r²SCAN+rVV10's harmonic ones, of the whole molecule and of the surface's light atoms that it engages. A small imaginary one counts as real, and any under 50 cm⁻¹ is raised to that. Estimated vibrations come from a rule of ours, which turns a gas's rigid motions into soft vibrations and is fitted to calculated ones, so their prefactors are only typical ones. On 919 calculated states, most of them outside that fit, it misses the free energy's thermal part by 12% on average (about 13-fold in a rate at 280 °C), and by far more with bulky ligands, so it's shifted to match a like calculated state where there is one. For a bulky precursor that is bonded or reacting on an insulator's layer, that shift instead comes from fits of ours to how tightly its structure is held, made on about 4,000 calculated states. With each face left out in turn, they miss those states' thermal part by 5% on average (about threefold in a rate at 250 °C). They're less sure in the most crowded states, and at a top that is no saddle. On a conductor's layer the same fits are used, and are less sure, since they were made on insulators. They're corrected there by half of their mean miss on the clean face, for that precursor or else for others. Every site is taken to cover 0.2 nm², to match the calculated one, to ignore its neighbours and to trap each molecule that strikes it while it's empty. Desorption follows from that by detailed balance. “At once” marks a constant over kT/h, about 10¹³ s⁻¹, where this theory fails and no spread is given. A reaction's rate is how fast an unreacted site is converted for good, if that were its only reaction. A product can fall back until its by-product leaves, or until a further step uses it up, which is assumed to take a second. Only the time that a site spends unreacted is counted, so a rate can exceed that step's. A reaction with no barrier, whose product lies below the bound molecule, is taken straight from the gas, with no wait as that molecule, so its rate is an upper limit. A layer's group that leaves as a molecule counts as lost only once it's in the gas. An H atom that splits off an arriving molecule on a metal is assumed not to return. The rate includes the wait for a molecule, so it can't exceed the collisions, and methods that all reach that limit may still differ on the barrier. Tunnelling, other conformers and a weakly bound molecule's free gliding are left out, so the spread isn't the whole error. These are single steps on an ideal face, and not rates of growth.", "celsius": [150, 250, 350], "pressures_Pa": {"precursor": 10, "inhibitor": 100, "co-reactant": 100}}, "surfaces": {"W(110)": {"is": "bare W(110)", "work_function_eV": {"r²SCAN+rVV10": 4.99}}, "SiO₂": {"is": "amorphous SiO₂ with 4.1 OH per nm²", "note": "This is one patch of 1.5 nm² of one glass, whose sites differ from each other and from other patches'. It has strained small rings, and hollows about 5 Å deep.", "slab's_band_edges_from_the_vacuum_eV": {"r²SCAN+rVV10": {"highest_filled": -8.15, "lowest_empty": -1.93}, "HSE06-D3(BJ)": {"highest_filled": -9.09, "lowest_empty": -1.75}}}}, "precursor_on_the_clean_surfaces": {"W(110)": {"cell": "1.13 nm², 64 atoms before the gas, 3×3 k-points and 510 eV", "whole_molecule": {"held_by": "3 bonds between its N and the face's W", "shortest_distances_Å": {"its N to the face's W": 2.27}, "its_most_stretched_bond": "Si–N, by 9%", "bader_charge_of_the_bound_molecule_e": -0.52, "binding_energy_eV": {"r²SCAN+rVV10": -2.29, "rev-vdW-DF2": -1.9, "optB88-vdW": -1.82, "spread": "0.47 eV (21%)"}, "vibrations": "calculated", "desorption": {"log10_prefactor_per_second_at_250_C": 21.7, "log10_rate_constant_per_second": {"r²SCAN+rVV10": [-4.9, 0.2, 3.6], "rev-vdW-DF2": [-0.2, 4.0, 6.8], "optB88-vdW": [0.7, 4.8, 7.4], "spread": [5.6, 4.6, 3.8]}}}, "fastest_reaction_by_r²SCAN+rVV10_at_250_C": {"equation": "SiH(NMe₂)₃ → Si(NMe₂)₃* + H*", "doubts": ["Some of these results are doubtful; see the notes after them."], "sort": "scission of its Si–H bond", "bader_charge_of_the_gas's_atoms_at_its_end_e": -0.89, "reaction_energy_eV": {"r²SCAN+rVV10": -3.76, "rev-vdW-DF2": -3.26, "optB88-vdW": -3.15, "spread": "0.61 eV (16%)"}, "vibrations": "calculated", "notes_on_the_results": {"doubts": ["No barrier was found on the path to its product, so its rate is an upper limit."]}}, "other_reactions": [{"equation": "SiH(NMe₂)₃ → SiH(NMe₂)₂* + NMe₂*", "r²SCAN+rVV10": {"reaction_energy_eV": -3.45}}]}, "SiO₂": {"whole_molecule": {"held_by": "2 hydrogen bonds between its N and the face's H", "shortest_distances_Å": {"its N to the face's H": 1.69}, "bader_charge_of_the_bound_molecule_e": 0.16, "binding_energy_eV": {"r²SCAN+rVV10": -1.26, "rev-vdW-DF2": -1.2, "optB88-vdW": -1.51, "HSE06-D3(BJ)": -1.34, "ωB97M-V": -1.24, "spread": "0.31 eV (25%)"}, "vibrations": "calculated", "desorption": {"log10_prefactor_per_second_at_250_C": 19.8, "log10_rate_constant_per_second": {"r²SCAN+rVV10": [6.1, 8.7, 10.5], "rev-vdW-DF2": [6.8, 9.3, 11.0], "optB88-vdW": [3.2, 6.4, 8.5], "HSE06-D3(BJ)": [5.2, 8.0, 9.9], "ωB97M-V": [6.4, 9.0, 10.7], "spread": [3.6, 2.9, 2.5]}}}, "fastest_reaction_by_r²SCAN+rVV10_at_250_C": {"equation": "O–H* + SiH(NMe₂)₃ → O–SiH(NMe₂)₂* + HNMe₂", "sort": "exchange of its NMe₂ with the face's O–H", "lengths_at_its_top_Å": {"O–H, parting": 1.69, "H–N, forming": 1.01, "Si–O, forming": 1.83}, "desorption_barrier_of_the_by_product_eV": {"r²SCAN+rVV10": 0.26, "rev-vdW-DF2": 0.21, "optB88-vdW": 0.32, "HSE06-D3(BJ)": 0.24, "ωB97M-V": 0.27, "spread": "0.11 eV (42%)"}, "vibrations": "calculated", "log10_prefactor_per_second_at_250_C": 12.4}, "other_reactions": [{"equation": "O–H* + SiH(NMe₂)₃ → O–Si(NMe₂)₃* + H₂", "r²SCAN+rVV10": {"the_same_with_the_product_settled_to_a_lower_form_which_the_rates_do_not_use_eV": -1.94}}]}}, "inhibitor_on_the_clean_surfaces": {"W(110)": {"cell": "1.13 nm², 64 atoms before the gas, 3×3 k-points and 510 eV", "whole_molecule": {"held_by": "2 bonds between its S and the face's W", "shortest_distances_Å": {"its S to the face's W": 2.42}, "bader_charge_of_the_bound_molecule_e": -0.22, "binding_energy_eV": {"r²SCAN+rVV10": -2.16, "rev-vdW-DF2": -1.87, "optB88-vdW": -1.83, "spread": "0.33 eV (15%)"}, "vibrations": "calculated", "desorption": {"log10_prefactor_per_second_at_250_C": 18.3, "log10_rate_constant_per_second": {"r²SCAN+rVV10": [-6.5, -1.8, 1.4], "rev-vdW-DF2": [-3.0, 1.1, 3.8], "optB88-vdW": [-2.5, 1.5, 4.2], "spread": [4.0, 3.3, 2.8]}}}, "fastest_reaction_by_r²SCAN+rVV10_at_250_C": {"equation": "BuSH → SBu* + H*, by S–H scission", "doubts": ["Some of these results are doubtful; see the notes after them."], "sort": "scission of its S–H bond", "bader_charge_of_the_gas's_atoms_at_its_end_e": -1.09, "vibrations": "calculated", "notes_on_the_results": {"doubts": ["No barrier was found on the path to its product, so its rate is an upper limit."]}}, "other_reactions": [{"equation": "BuSH → C₄H₉* + S* + H*, in which further bonds part too", "doubts": ["Some of these results are doubtful; see the notes after them."], "notes_on_the_results": {"doubts": ["Bonds other than its own changed too, and the energies include that.", "A path with a saddle 0.62 eV lower was passed over, for its poorer product or its other stages.", "Its reaction energy is that of a lower form of the product, to which no way was calculated."]}}]}, "SiO₂": {"whole_molecule": {"held_by": "2 hydrogen bonds between its S and the face's H", "shortest_distances_Å": {"its S to the face's H": 2.17}, "bader_charge_of_the_bound_molecule_e": 0.09, "binding_energy_eV": {"r²SCAN+rVV10": -0.94, "rev-vdW-DF2": -0.9, "optB88-vdW": -1.14, "HSE06-D3(BJ)": -1.03, "ωB97M-V": -0.94, "spread": "0.24 eV (26%)"}, "vibrations": "calculated", "desorption": {"log10_prefactor_per_second_at_250_C": 17.4, "log10_rate_constant_per_second": {"r²SCAN+rVV10": [7.6, 9.5, 10.8], "rev-vdW-DF2": [8.1, 9.9, 11.1], "optB88-vdW": [5.2, 7.5, 9.1], "HSE06-D3(BJ)": [6.5, 8.6, 10.0], "ωB97M-V": [7.6, 9.5, 10.8], "spread": [2.9, 2.4, 2.0]}}}, "fastest_reaction_by_r²SCAN+rVV10_at_250_C": {"equation": "OH* + BuSH → SBu* + H₂O", "sort": "condensation of its S–H with the face's O–H group", "lengths_at_its_top_Å": {"S–H, parting": 1.68, "Si–O, parting": 1.74, "H–O, forming": 1.16, "Si–S, forming": 2.47}, "desorption_barrier_of_the_by_product_eV": {"r²SCAN+rVV10": 0.2, "rev-vdW-DF2": 0.06, "optB88-vdW": 0.13, "HSE06-D3(BJ)": 0.06, "ωB97M-V": 0.17, "spread": "0.14 eV (70%)"}, "vibrations": "calculated", "log10_prefactor_per_second_at_250_C": 11.9}, "other_reactions": [{"equation": "BuSH → SBu* + H*, by S–H scission, opening one of the face's Si–O bonds", "notes_on_the_results": {"doubts": ["At 250 °C its product mostly falls back.", "A path with a saddle 0.12 eV lower was passed over, for its poorer product or its other stages."]}}]}}, "inhibitor_layers": {"W(110)": {"form": "a layer of C₄H₉S from BuSH, held by S–W bonds (BuSH → C₄H₉S* + ½ H₂)", "molecules_in_the_cell": 9, "molecules_per_nm2": 6.1, "height_Å": 8.1, "bonds_to_the_face": {"S–W": {"for_each_molecule": 2.9, "mean_Å": 2.48}}, "share_of_the_face_hidden_from_above": 0.99, "widest_opening_from_above_Å": 0.4, "widest_opening_with_one_missing_Å": 3.0, "energy_of_adding_the_first_eV": {"r²SCAN+rVV10": -2.84, "rev-vdW-DF2": -2.58, "optB88-vdW": -2.56, "spread": "0.28 eV (10%)"}, "loss_by_heat": {"equation": "C₄H₉S* → C₄H₉* + S*", "doubts": ["Some of these results are doubtful; see the notes after them."], "vibrations": "calculated and estimated", "notes_on_the_results": {"doubts": ["By r²SCAN+rVV10 at 250 °C its product mostly falls back, so its rate of crossing is an upper limit on its decomposing by this path.", "In C₄H₉S* → C₄H₉* + S* nothing was followed to the gas. Its products were reached by no joined path, and may still lie far above their lowest places. So the molecule may decompose nearly as fast as it crosses that top.", "Its reaction energy is that of a lower form of the product, to which no way was calculated.", "The layer is crowded, in that its weakest molecule gains 0.6 eV less than a lone one in r²SCAN+rVV10. Any one molecule's loss can relieve that, so a fast loss may only thin the layer."]}}, "loss_by_H₂O": {"equation": "C₄H₉S* + H₂O → BuSH + OH*", "doubts": ["Some of these results are doubtful; see the notes after them."], "note": "In r²SCAN+rVV10 its top is crossed far faster than this, and the rate is set by the escape of what leaves.", "vibrations": "calculated", "notes_on_the_results": {"doubts": ["This is of H₂O's binding. The face has rearranged under the bound molecule, in that 1 of its W–S bonds parted. The binding includes that, and no barrier to it was searched for.", "The layer is crowded, in that its weakest molecule gains 0.6 eV less than a lone one in r²SCAN+rVV10. Any one molecule's loss can relieve that, so a fast loss may only thin the layer."]}}}, "SiO₂": {"form": "a layer of C₄H₉S from BuSH, held by S–Si bonds, in place of some of the face's OH (BuSH + OH* → C₄H₉S* + H₂O)", "molecules_in_the_cell": 5, "molecules_per_nm2": 3.4, "height_Å": 3.5, "bonds_to_the_face": {"S–Si": {"for_each_molecule": 1.0, "mean_Å": 2.11}}, "share_of_the_face_hidden_from_above": 0.94, "widest_opening_from_above_Å": 1.6, "widest_opening_with_one_missing_Å": 2.4, "face's_protons_left_in_the_cell": {"O–H": 1}, "energy_of_adding_the_first_eV": {"r²SCAN+rVV10": 0.24, "rev-vdW-DF2": 0.19, "optB88-vdW": 0.06, "HSE06-D3(BJ)": 0.06, "ωB97M-V": 0.2, "spread": "0.18 eV (75%)"}, "notes_on_the_results": {"doubts": ["By r²SCAN+rVV10 this form wouldn't be taken up in 100 s at 100 Pa and then stay for a second, between 100 and 300 °C, so the layer may not form.", "At 200 °C, with the inhibitor at 100 Pa and what it gives off at 0.1 Pa, this layer's free energy is about 1.7 eV a cell above that of the clean face, by r²SCAN+rVV10 and a lone molecule's thermal terms. So it would fill only with more of the inhibitor, or less of that gas."]}}}, "precursor_on_a_full_layer": {"W(110)": {"note": "These take the layer as given, though r²SCAN+rVV10 doesn't show it to stay at 150 or 250 or 350 °C.", "cell": "1.48 nm², with 210 atoms in the slab and its layer, 2×2 k-points and a cutoff of 510 eV", "whole_molecule": {"held_by": "no bond or hydrogen bond, going by distances", "shortest_distances_Å": {"its Si to an inhibitor's H": 3.07}, "height_of_its_Si_above_the_undisturbed_layer's_highest_heavy_atom_Å": 2.8, "bader_charge_of_the_bound_molecule_e": 0.01, "binding_energy_eV": {"r²SCAN+rVV10": -0.45, "rev-vdW-DF2": -0.4, "optB88-vdW": -0.64, "spread": "0.24 eV (53%)"}, "vibrations": "estimated", "desorption": {"log10_rate_constant_per_second": {"r²SCAN+rVV10": ["at once", "at once", "at once"], "rev-vdW-DF2": ["at once", "at once", "at once"], "optB88-vdW": [12.1, "at once", "at once"]}}}}, "SiO₂": "It wasn't calculated, since this layer isn't shown to stay at any of these temperatures, by any of the methods."}, "precursor_on_a_layer_with_one_molecule_missing": {"W(110)": {"note": "These take the layer as given, though r²SCAN+rVV10 doesn't show it to stay at 150 or 250 or 350 °C.", "cell": "1.48 nm², with 196 atoms in the slab and its layer, 2×2 k-points and a cutoff of 510 eV", "whole_molecule": {"held_by": "no bond or hydrogen bond, going by distances", "shortest_distances_Å": {"its H to an inhibitor's H": 2.26}, "height_of_its_Si_above_the_undisturbed_layer's_highest_heavy_atom_Å": 3.1, "bader_charge_of_the_bound_molecule_e": 0.01, "binding_energy_eV": {"r²SCAN+rVV10": -0.53, "rev-vdW-DF2": -0.5, "optB88-vdW": -0.76, "spread": "0.26 eV (49%)"}, "vibrations": "estimated", "desorption": {"log10_rate_constant_per_second": {"r²SCAN+rVV10": ["at once", "at once", "at once"], "rev-vdW-DF2": ["at once", "at once", "at once"], "optB88-vdW": [10.6, 12.1, 13.1]}}}, "notes_on_the_results": {"doubts": ["The search met a form of the layer that lies 0.20 eV below the one that it was given, and its energies count from that."]}}, "SiO₂": "It wasn't calculated, since this layer isn't shown to stay at any of these temperatures, by any of the methods."}, "comparison": {"about": "These are calculated steps on ideal slabs, and no forecast of whether or where a film grows, even where the methods agree. A rule that we built on such steps called 22 of 50 published cases of selective deposition rightly (44%), where always saying “no selectivity” gets 25. What follows comes from the same states as the rates above. The precursor's uptake is how often an empty site gains it for at least a second. Where the bound molecule stays that long, every collision is assumed to count, less any that a calculated saddle before that state turns back. Otherwise it's the collisions times the chance of its likeliest reaction that leaves its central atom there. It has a range where a product can fall back or carry that atom off, or where the whole molecule, if it ignored its neighbours, would fill most sites but leaves within a second, as the further step that uses that state up takes a second or no time. Where r²SCAN+rVV10 has a by-product leave within that second, its calculated exit is the further step, and gives no range. By our own criterion the inhibitor stays where a lone molecule takes the layer's form within 100 s at 100 Pa, and then can't return to the gas within a second. A form that loses an H to a metal, or an acidic one to a bare metallic nitride's N or a metal's adsorbed O (whose hop to the metal is assumed), stays instead unless it's over 0.2 eV uphill in free energy, with that H adsorbed or gone as H₂ at 0.1 Pa, and always where we lack the H's energy. The layer is then taken to be complete, unless heat removes one of its molecules, or takes one over the top of a scission on a metal (other than a β hydrogen's), within a second, which may only thin it, and the precursor then has no rate. Nor has it where a form that wouldn't last crosses such a top, or loses one of two fragments other than H, sooner than it returns to the gas. Otherwise, where no form stays the surface is taken to be clean, though a few molecules may still break there, and where only another form does, whose layer wasn't calculated, the precursor has no rate. A layer is full by our own cut-off on what a further molecule gains, and a missing molecule's site is as it was before the inhibitor came. Further bonds, cross-links and reactions of a molecule's leftover ligands are left out, and only a few sorts of loss were searched. A form that has given off a by-product is assumed not to return, though on a hydroxylated oxide it might, by taking a neighbouring OH's proton.", "the_inhibitor's_fate": {"W(110)": {"r²SCAN+rVV10": ["thins or decomposes", "thins or decomposes", "thins or decomposes"], "rev-vdW-DF2": ["thins or decomposes", "thins or decomposes", "thins or decomposes"], "optB88-vdW": ["thins or decomposes", "thins or decomposes", "thins or decomposes"]}, "SiO₂": {"r²SCAN+rVV10": ["reacts too slowly to stay", "reacts too slowly to stay", "reacts too slowly to stay"], "rev-vdW-DF2": ["reacts too slowly to stay", "reacts too slowly to stay", "reacts too slowly to stay"], "optB88-vdW": ["reacts too slowly to stay", "reacts too slowly to stay", "reacts too slowly to stay"], "HSE06-D3(BJ)": ["reacts too slowly to stay", "reacts too slowly to stay", "reacts too slowly to stay"], "ωB97M-V": ["reacts too slowly to stay", "reacts too slowly to stay", "reacts too slowly to stay"]}}, "log10_of_the_precursor's_uptake_on_W(110)_over_that_on_SiO₂": {"without the inhibitor": {"r²SCAN+rVV10": [1.7, 2.8, 3.5], "rev-vdW-DF2": [2.9, 3.8, 4.4], "optB88-vdW": [0.2, 1.2, 2.2], "spread": [2.7, 2.6, 2.2]}}, "at_250_C": {"without the inhibitor": "By r²SCAN+rVV10, on W(110) the precursor is taken up by reacting (SiH(NMe₂)₃ → Si(NMe₂)₃* + H*), at about 10^4 s⁻¹. On W(110) DFT didn't search for a barrier on the way to that path's start, so the rate may be too high. On SiO₂ the precursor is taken up by reacting (O–H* + SiH(NMe₂)₃ → O–SiH(NMe₂)₂* + HNMe₂), at about 10^1 s⁻¹. Its calculated uptake is at least tenfold faster on W(110) by all 3 methods. It's over 1 s⁻¹ on both by all 3 methods."}}, "run_times": {"about": "Measured hours of all the calculations that this pair draws on, most of which other records share. A card is a GPU.", "programs": ["dft", "dft", "PET-MAD-S 1.6.0", "simple-dftd3 1.7"], "r²SCAN+rVV10": {"core_hours": 1450.24}, "rev-vdW-DF2": {"core_hours": 218.0}, "optB88-vdW": {"core_hours": 215.64}, "HSE06-D3(BJ)": {"core_hours": 0.22, "card_hours": 0.14}, "ωB97M-V": {"core_hours": 0.72, "card_hours": 0.26}, "searches, and other runs": {"core_hours": 620.82, "card_hours": 0.22}}}